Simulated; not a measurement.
{"formula": "NaLiFe(PO4)F", "space_group": "Pnma", "property": "refractive index and optical absorption", "method": {"name": "r²SCAN+U by independent particles, moved to HSE06's gap, without excitons, local fields, phonons or spin–orbit coupling", "program": "dft", "known_error": "We have no test on magnets, and in our tests on 54 other crystals with direct gaps over 1.2 eV, it missed the refractive index measured below the gap by 3% on average."}, "notes": ["In a magnet one shift for all transitions is crude, and those within an ion's own shell, which colour many such crystals, are missing.", "The onsets share the error of HSE06's gap. In our tests on 44 magnetic insulators of 3d metals, HSE06 missed the measured gap, mostly an edge of absorption, by 0.7 eV on average, and was usually too wide.", "The remaining notes are on the crystal's structure and ground state.", "In our tests on oxides, the gap in r²SCAN with a U missed measured ones by 0.5 eV on average, and was about as often too wide as too narrow.", "r²SCAN+U can choose the wrong magnetic order, or give one to a crystal that really has none."], "caution": "Some of these results are doubtful; see the notes after them.", "structure": {"cell": {"a": 10.994, "b": 6.339, "c": 11.409}, "sites": [["Na", "8d", 0.2247, 0.0074, 0.1513], ["Li", "4c", 0.272, 0.25, 0.9088], ["Li", "4c", 0.4449, 0.25, 0.268], ["Fe", "4a", 0, 0, 0], ["Fe", "4b", 0, 0, 0.5], ["P", "4c", 0.042, 0.25, 0.7581], ["P", "4c", 0.2458, 0.25, 0.42], ["O", "4c", 0.1812, 0.25, 0.7591], ["O", "4c", 0.2659, 0.25, 0.2888], ["O", "4c", 0.3719, 0.25, 0.4833], ["O", "4c", 0.4917, 0.25, 0.8685], ["O", "8d", 0.0065, 0.5483, 0.179], ["O", "8d", 0.1791, 0.0495, 0.462], ["F", "4c", 0.1325, 0.25, 0.0269], ["F", "4c", 0.4355, 0.25, 0.1083]], "relaxed_in": "r²SCAN+U (U = 2.5 eV on Fe)", "starting_structure": "a calculated one from the Materials Project"}, "values": {"refractive_index_at_long_wavelengths": 1.61, "electronic_permittivity": 2.59, "refractive_index_at_589_nm": 1.63, "refractive_index_at_589_nm_by_polarisation": {"along a": 1.63, "along b": 1.62, "along c": 1.63}, "birefringence_at_long_wavelengths": 0.007, "birefringence_at_589_nm": 0.008, "abbe_number": 59, "onset_of_direct_absorption_at_1_per_μm_eV": 4.22, "onset_above_band_gap_eV": 0.66, "onset_of_direct_absorption_at_10_per_μm_eV": 7.47, "direct_absorption_at_589_nm_per_μm": 0, "efficiency_of_an_ideal_solar_cell_0.5_μm_thick_by_direct_absorption_percent": 0.0}, "ground_state": {"method": "r²SCAN+U", "program": "dft", "energy_above_hull_meV_per_atom": 4, "magnetic_order": "ferrimagnetic"}, "notes_on_the_results": {"notes": ["Every transition is moved up by 0.60 eV, which makes the least direct gap 3.77 eV, as in HSE06. The band gap in HSE06 is 3.55 eV, and without a phonon or the flip of a spin nothing is absorbed between the two.", "The transition across r²SCAN+U's least direct gap, at Γ, is forbidden or nearly so: its Kane energy 2|p|²/m is under 0.01 eV. No transition at that point up to 3.0 eV higher has a mean Kane energy of 1 eV.", "Direct absorption that is under 1 per μm, but can still matter in a thick piece, begins at the least direct gap of 3.77 eV.", "Some polarisation reaches 1 per μm at 4.18 eV, but from 5.03 to 5.57 eV none does, and only at 5.62 eV do they all. By axis, it is first reached at 5.58 eV along a, 4.18 eV along b and 5.60 eV along c. In between, the strongest absorption falls back to 0.03 per μm, at 4.60 eV.", "A weaker band lies below the main absorption, and the onset at 1 per μm may be either's.", "The remaining notes are on the crystal's structure and ground state.", "Its opposed Fe moments are equal, as in an antiferromagnet, and it counts as ferrimagnetic only because no symmetry relates their sites.", "In rougher runs, whose k-points may differ, another magnetic order lies only 1.9 meV per Fe above the one that is given, and has a gap in r²SCAN+U that is about 0.4 eV wider."]}, "run_times": {"this_property": ["HSE06 single point with band energies (72 atoms, 8 k-points, bands at 4 k-points, spin-polarised): 1.9 min on 32 vCPUs (AMD EPYC).", "r²SCAN+U single point with independent-particle optics (72 atoms, 48 k-points, 12-point k-mesh for the optics, 481 bands, k·p interpolation between the k-points, spin-polarised): 2.9 min on 16 vCPUs (AMD EPYC).", "r²SCAN+U single point with independent-particle optics (72 atoms, 48 k-points, 1 k-point for the optics, 144 empty bands, spin-polarised): 12 min on 16 vCPUs (Intel Xeon).", "Together these used 5.0 vCPU-hours."]}}